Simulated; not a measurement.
{"formula": "Ba4Sb6O19", "space_group": "I23", "property": "point defect", "of": {"defect": "O vacancy", "site": ["O", "2a", 0, 0, 0]}, "method": {"name": "DD-RSH-CAM supercell at one k-point, with the atoms held where r²SCAN left them after a search in PBEsol, and corrected for its size", "program": "VASP 6.6.1, with our DFT code for the band gap and the permittivities, and pydefect 0.10.1 for the correction", "known_error": "Seven anion vacancies' levels were 0.2 eV from measured ones on average."}, "notes": ["The remaining notes are on the crystal's structure and ground state.", "The gap in r²SCAN is typically 20 to 30% too narrow, by our tests."], "caution": "Some of these results are doubtful; see the notes after them.", "structure": {"cell": {"a": 9.558}, "sites": [["Ba", "8c", 0.1518, 0.1518, 0.1518], ["Sb", "12e", 0.1596, 0.5, 0], ["O", "2a", 0, 0, 0], ["O", "12d", 0.363, 0, 0], ["O", "24f", 0.0179, 0.2907, 0.6575]], "relaxed_in": "r²SCAN", "starting_structure": "a calculated one from the Alexandria database"}, "values": {"host_band_gap_eV": 4.28, "stable_charges": [2, 1, 0], "further_charges_may_be_stable": true, "transition_levels": [{"charges": "+2/+1", "above_valence_band_eV": 4.07, "below_conduction_band_eV": 0.21, "kind": "shallow donor"}, {"charges": "+1/0", "above_valence_band_eV": 4.23, "below_conduction_band_eV": 0.05, "kind": "shallow donor"}]}, "ground_state": {"method": "r²SCAN", "program": "our DFT code", "energy_above_hull_meV_per_atom": 0, "magnetic_order": "none"}, "notes_on_the_results": {"notes": ["Charges from +2 to 0 were calculated, in a supercell of 58 atoms whose images lie 9.6 Å apart. There, at one k-point, VASP relaxed seven defect structures with PBEsol, and then, with r²SCAN, the best at each charge that the defect held. A relaxation stops, often at its first step in the second functional, once it is predicted to gain under 4 meV more in the first or 8 meV in the second, and that gain is counted. One that runs out of steps may have up to 50 meV left. The size correction (after Kumagai and Oba) uses a static permittivity of 10.2. Of three sites it is on the one that is lowest at a charge of +2, by 2.48 and 2.86 eV in PBEsol. Its other charges were started only there, and on another site its levels may differ.", "VASP then ran DD-RSH-CAM on two of the defect's structures and on the perfect cell, with the atoms held. Those are the states that were stable in r²SCAN or might become so, and the hybrid hasn't tested any other charge. The valence-band top is the perfect cell's highest level, moved by r²SCAN's step from its k-point to the true top, and the gap of 4.3 eV is DD-RSH-CAM's by our DFT code. These values leave out spin–orbit coupling, which narrows the ground state's gap by 0.02 eV. DD-RSH-CAM's share of exact exchange falls from 100% at short range to 28% at long range, which is the inverse of the crystal's electronic permittivity, and is half way between at 0.3 Å.", "As the Fermi level rises through the gap, the defect's charge goes from +2 to +1, then 0. (+2/+1) is shallow: no deeper state of its electron was found, and a hydrogen-like model with a calculated band mass of 0.39 free-electron masses binds it by roughly 0.21 eV. (+1/0) is shallow: no deeper state of its electron was found, and a hydrogen-like model with a calculated band mass of 0.39 free-electron masses binds it by roughly 0.052 eV. No negative state was found to be stable in the gap.", "Counting from the valence-band top, the study from r²SCAN's energies, in HSE06's gap of 2.8 eV, has (+2/+1) at 2.57 eV; (+1/0) not settled. That puts (+2/+1) 0.20 eV below HSE06's conduction-band bottom. Not all of that study's levels are settled.", "At a charge of +2, its 4 nearest Ba (at first 2.51 Å away) move about 0.4 Å outwards.", "No run was made at a negative charge, since the search stops where PBEsol shows no level of the defect's own for more electrons, so such a state isn't ruled out.", "A shallow level's depth isn't the hybrid's own, since the model takes its mass and permittivity from the study in r²SCAN. In our tests on nine oxides of Zn, Cd or main-group metals, DD-RSH-CAM's gap was always wider than the measured one, by 0.7 eV on average. So this gap may be too wide, and levels may lie nearer one edge or both than is given."]}, "run_times": {"this_property": ["Our DFT code, r²SCAN DFPT permittivity and Born charges with their ground state (29 atoms, 32 k-points, 32-point k-mesh for the field's response in a reduced basis): 3.5 min on 16 vCPUs (Intel Xeon).", "Our DFT code, RPA@r²SCAN dielectric matrix at one q-point with its ground state (29 atoms, 1 k-point, 1,821 empty bands, 150 eV screening cutoff): 56 s on 16 vCPUs (Intel Xeon).", "Our DFT code, DD-RSH-CAM single point (29 atoms, 3×3×3 k-mesh): 71 s on 16 vCPUs (Intel Xeon).", "Our DFT code, HSE06 single point (29 atoms, 3×3×3 k-mesh): 60 s on 16 vCPUs (Intel Xeon).", "Our DFT code, r²SCAN single point with band energies (29 atoms, 4×4×4 k-mesh, bands at 4 k-points): 27 s on 4 vCPUs (Intel Xeon).", "Our DFT code, r²SCAN DFPT Γ-point phonons, permittivity and Born charges with their ground state (29 atoms, 32 k-points, 32-point k-mesh for the field's response in a reduced basis): 14 min on 16 vCPUs (Intel Xeon).", "pydefect, finite-size charge corrections, 12 runs: 2 to 6 s each on 4 vCPUs (AMD EPYC), summing to 45 s.", "Its runs, timed or not, include those on the perfect crystal, and the semilocal search for the defect's structures."]}}